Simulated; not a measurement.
{"formula": "MgIn2F4", "space_group": "C2/c", "property": "surface energy and band edges", "of": {"face": "(1 0 0)", "termination": "In, with F at 0.26 Å beneath it as cut"}, "method": {"name": "r²SCAN on a slab, with HSE06 for the band edges that are marked so", "program": "dft", "known_error": "In our tests on ten faces, ionisation energies were on average 0.4 eV off in HSE06 and 0.8 in r²SCAN, and up to 1.1 and 1.7 too low (MgO), and seven faces' affinities 0.3 and 0.4 eV off on average, and up to 0.9 and 1.2; the surface energy is untested."}, "notes": ["The band edges are the crystal's own, and leave out the face's states in the gap.", "The cut breaks 8.9 In–F (2.36 Å) bonds per nm², for the two new faces together.", "The slab is bare and stoichiometric. A learned potential (PET-OMat) chose its cut and starting positions, from which r²SCAN relaxed it, with its middle held. A reconstruction may have been missed.", "The remaining notes are on the crystal's structure and ground state.", "The gap of a halide in r²SCAN is typically 25 to 35% too narrow, by our tests."], "structure": {"cell": {"a": 10.373, "b": 8.504, "c": 5.287, "beta": 93.5}, "sites": [["Mg", "4e", 0, 0.0866, 0.25], ["In", "8f", 0.1584, 0.3557, 0.7373], ["F", "8f", 0.0975, 0.0869, 0.5864], ["F", "8f", 0.1333, 0.2325, 0.1263]], "relaxed_in": "r²SCAN", "starting_structure": "a calculated one from the Alexandria database", "slab": {"atoms": 42, "thickness_A": 15.5, "surface_cell": {"a": 5.29, "b": 8.5, "gamma": 90.0}}}, "values": {"surface_energy_J_per_m2": 0.19, "ionisation_energy_eV": 3.97, "electron_affinity_eV": 2.46, "ionisation_energy_hse06_eV": 3.98, "electron_affinity_hse06_eV": 2.18, "gap_at_face_eV": 1.29, "empty_surface_states_below_conduction_bottom_eV": 0.21, "tensile_surface_stress_averaged_over_directions_N_per_m": 0.1, "outer_atoms_move_out_from_slab_middle_A": {"In": 0.19}}, "ground_state": {"method": "r²SCAN", "program": "dft", "energy_above_hull_meV_per_atom": 63, "magnetic_order": "none"}, "notes_on_the_results": {"notes": ["The remaining notes are on the crystal's structure and ground state.", "The crystal's relaxation began in space group P-1 with 14 atoms in the primitive cell, and ended within 0.03 Å of the higher symmetry of space group C2/c."]}, "run_times": {"this_property": ["The learned potential PET-OMat, first guess at the structure, which DFT may not use (14 atoms): 11 s on 4 vCPUs (AMD EPYC).", "The learned potential PET-OMat, screening and relaxations of candidate slabs, 3 runs (at most 128 atoms): from 57 s (1 face) to 4.6 min (15 faces) on 16 vCPUs (Intel Xeon), summing to 6.8 min.", "r²SCAN relaxation in a fixed cell, 10 runs (cell with vacuum): from 10 s (28 atoms, 12 k-points, 7 steps) to 92 s (42 atoms, 8 k-points, 9 steps) on 16 vCPUs, summing to 7.0 min.", "r²SCAN single point, 12 runs (cell with vacuum): from 6 s (28 atoms, 12 k-points) to 39 s (42 atoms, 8 k-points) on 16 vCPUs, summing to 4.5 min.", "r²SCAN single point, 6 runs: from 10 s (14 atoms, 60 k-points) to 23 s (28 atoms, 6 k-points, cell with vacuum) on 4 vCPUs (Intel Xeon), summing to 1.8 min.", "r²SCAN single point with band energies, 5 runs (cell with vacuum): from 34 s to 90 s (both of those: 70 atoms, 8 k-points, bands at 22 k-points) on 16 vCPUs, summing to 5.2 min.", "r²SCAN single point with band energies, 2 runs (14 atoms, bands at 1 k-point): 16 s (36 k-points) and 20 s (48 k-points) on 4 vCPUs (Intel Xeon).", "HSE06 single point with band energies (14 atoms, 48 k-points, bands at 3 k-points): 10 s on 16 vCPUs (AMD EPYC).", "HSE06 single point, 5 runs (6 k-points, cell with vacuum): from 17 s (28 atoms) to 2.6 min (42 atoms) on 16 vCPUs, summing to 6.0 min.", "Together these used 8.1 vCPU-hours.", "These runs were for 5 cuts of its faces together."]}}